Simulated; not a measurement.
{"formula": "C6H8CuIN2", "space_group": "P2_1/c", "property": "orbital make-up of the electronic states", "method": {"name": "r²SCAN+rVV10, with Löwdin's projections of the states", "program": "our DFT code", "known_error": "In our tests on 61 crystals, our DFT code and VASP agreed within 0.05 eV on a centre and 1 point on a share nine times in ten, but another choice of orbitals often changes a share by 10 to 60% of itself, and typically moves a centre by 0.1 eV, or by 0.3 for an early metal's d and 0.7 for a metal's p."}, "notes": ["Our DFT code projects the states on free atoms' orbitals, made orthogonal by Löwdin's method, and our own script averages over energy, so counts and shares are approximate.", "A shell's centre is the mean energy of the middle 80% of its filled states, over all its element's atoms, and its marks are the means around their 10% and 90% points. Its count includes its share of the bonds, so a formally empty shell has one too.", "What a shell has below the lowest energy that is counted, as in the 2s bands of N, O and F, is left out, so its count can be short.", "Energies are from the valence-band top, and states are counted down to −12 eV. A shell may have gaps between its marks, so its centre is a mean and needn't be a level. Weight in a distant band can pull a mark far out, and the centre too.", "The shares of the highest filled and the lowest empty state are means over any states that are degenerate with them. Those within 0.3 eV can differ, since a flatter band nearby can outweigh that state.", "The rest of the states lies in shells that aren't named, such as most elements' outer s, or in no orbital, as between the atoms. Most metals' empty p shells aren't projected on, so their neighbours' counts and shares take in part of that weight.", "These states are calculated without spin–orbit coupling, which would split I 5p.", "The remaining notes are on the crystal's structure and ground state.", "Another structure of this formula may hold other molecules, as an isomer does, and then isn't a form of the same compound.", "r²SCAN binds monovalent Cu in halides too weakly against divalent Cu and the metal, by 0.3 to 0.5 eV for each Cu atom in our tests against measurement. So it makes the real CuCl, CuBr and CuI unstable, and halides with less Cu too stable.", "r²SCAN+rVV10 puts Cu's and Ag's filled d levels too high, so such a compound's gap is typically 0.6 to 1.1 eV too narrow, and can close."], "values": {"filled_shells": {"N 2p": {"electrons_per_atom": 3.2, "centre_eV": -5.56, "lower_mark_eV": -9.6, "upper_mark_eV": -2.7}, "H 1s": {"electrons_per_atom": 0.6, "centre_eV": -6.68, "lower_mark_eV": -8.8, "upper_mark_eV": -4.8}, "Cu 3d": {"electrons_per_atom": 9.8, "centre_eV": -1.61, "lower_mark_eV": -3.5, "upper_mark_eV": -0.6}, "C 2p": {"electrons_per_atom": 2.6, "centre_eV": -6.59, "lower_mark_eV": -9.5, "upper_mark_eV": -3.2}, "I 5p": {"electrons_per_atom": 5.5, "centre_eV": -3.1, "lower_mark_eV": -4.8, "upper_mark_eV": -0.7}}, "shares_within_0.3_eV_of_the_valence_band_top_percent": {"I 5p": 50, "Cu 3d": 48, "N 2p": 1, "the rest": 1}, "shares_within_0.3_eV_of_the_conduction_band_bottom_percent": {"N 2p": 52, "C 2p": 35, "H 1s": 4, "Cu 3d": 3, "I 5p": 1, "the rest": 5}, "shares_of_the_highest_filled_state_percent": {"I 5p": 56, "Cu 3d": 44, "the rest": 1}, "shares_of_the_lowest_empty_state_percent": {"N 2p": 53, "C 2p": 33, "H 1s": 5, "Cu 3d": 3, "the rest": 5}}, "structure": {"cell": {"a": 4.001, "b": 26.951, "c": 7.487, "beta": 95.84}, "sites": [["N", "4e", 0.215, 0.0878, 0.3027], ["N", "4e", 0.2532, 0.1811, 0.1473], ["H", "4e", 0.084, 0.1688, 0.7923], ["H", "4e", 0.0915, 0.5681, 0.4259], ["H", "4e", 0.219, 0.622, 0.6788], ["H", "4e", 0.2323, 0.699, -0.0205], ["H", "4e", 0.2859, 0.6841, 0.6097], ["H", "4e", 0.4316, 0.2399, 0.4557], ["H", "4e", 0.2449, 0.7317, 0.1858], ["H", "4e", 0.5251, 0.1158, 0.5167], ["Cu", "4e", 0.2251, 0.0188, 0.405], ["C", "4e", 0.0552, 0.0979, 0.1411], ["C", "4e", 0.0765, 0.1445, 0.0623], ["C", "4e", 0.0974, 0.6551, 0.6195], ["C", "4e", 0.3936, 0.1245, 0.3865], ["C", "4e", 0.4113, 0.1714, 0.3099], ["C", "4e", 0.3968, 0.7126, 0.0941], ["I", "4e", 0.305, 0.0284, 0.7517]], "relaxed_in": "r²SCAN+rVV10", "starting_structure": "a measured one from the Crystallography Open Database"}, "ground_state": {"method": "r²SCAN+rVV10", "program": "our DFT code", "energy_above_hull_meV_per_atom": 181, "magnetic_order": "none"}, "notes_on_the_results": {"notes": ["The remaining notes are on the crystal's structure and ground state.", "Its volume ends 7% smaller than in the measured structure from which it began. The calculation leaves out thermal and zero-point expansion.", "Another structure of this formula, a measured one (COD 7040838) in space group P2_1/c too but with its atoms arranged differently, lies 8 meV per atom below the crystal."]}, "run_times": {"this_property": ["Our DFT code, r²SCAN+rVV10 single point with density of states (72 atoms, 96 k-points, 336-point k-mesh for the density of states): 3.8 min on 16 vCPUs (AMD EPYC)."]}}